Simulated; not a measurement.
{"material": "amorphous SiO₂/largely crystalline HfO₂ with an oxide layer of 75% Al and 25% La", "family": "dipole layers between amorphous silica and largely crystalline hafnia", "design": {"dopant": "Al", "codopant": "La", "share": 25}, "added_cations_1e14_per_cm2": {"Al": 5.44, "La": 1.81}, "method": "Learned potentials made this structure. NEP89 quenched the two films, and PET-MAD relaxed them, and then, with every mass set to 25 u, melted the middle of the stack at 5000 K, held it at 3200 K for 4.5 ps, cooled it to 1400 K in 9 ps and then to 100 K, and relaxed it. r²SCAN at 500 eV (PAW, Γ point, dipole correction) then relaxed it for up to 12 steps, towards 0.12 eV/Å. Atoms tagged 0 stayed where the potentials put them, and those tagged 2 moved as one body. The undoped stacks' and crystalline oxides' values were calculated beforehand in the DFT code, with the same PAW files. A threshold shift is the vacuum step of a blank, which is the same stack with a layer of HfO₂, less this stack's.", "check_against_measurements": "This method missed its check: for six elements, differences between mean shifts were 0.32 V off, where 0.25 was allowed and predicting no change gives 0.44. That supports a large change's direction, and not its size. The other quantities are unchecked. Measured with Al alone, in other stacks: +40 mV for each 10¹⁴/cm² (Suarez-Segovia et al., IEEE Electron Device Letters), and +0.12 V for 0.56 nm of its oxide (Zheng et al., IEEE Transactions on Electron Devices, 2022).", "limits": "There is no silicon channel, gate metal or fixed charge, and the layer was put at the interface by hand. The potentials have no explicit long-range electrostatics. PET-MAD's energies favour large dipoles more than r²SCAN's do, so it probably exaggerates differences between layers. The slab's free faces can set its gap. The melt's height is fixed by an assumed volume for each oxide, which the added thickness mostly repeats.", "note": "This is one small glass. Its step scatters from glass to glass by 0.6 to 1.2 V, depending on the layer, so only the mean of many is a prediction. A state's shares are as the DFT code divides it among the atoms, and another division would give other shares.", "zero_of_the_shifts": "The blank only adds HfO₂ to HfO₂, which should shift nothing, yet its vacuum step lies 0.26 ± 0.05 V from that of the stack with no layer, for an unknown cause. So the zero of these shifts is unsure by about that much, and those from the blank were mostly more negative than the measured ones. This layer's mean shift is negative from the blank and positive from the stack with no layer, so the calculation doesn't show which way it moves a threshold.", "threshold_shift_of_all_cells_V": {"mean": -0.22, "standard_error": 0.081, "cells": 126, "mean_from_the_stack_with_no_layer": 0.052}, "r2SCAN": {"vacuum_step_hafnia_less_silica_eV": -1.322, "slab_gap_eV": 3.681, "highest_filled_state_shares": {"Si": 0.0, "O": 0.94, "Hf": 0.06, "Al": 0.0, "La": 0.0}, "lowest_empty_state_shares": {"Si": 0.0, "O": 0.4, "Hf": 0.6, "Al": 0.0, "La": 0.0}, "threshold_shift_V": -0.82, "largest_force_left_eV_per_angstrom": 0.095, "dopants": {"Al": {"effective_coordination_number": 4.08, "oxygen_bond_angstrom": 1.782, "share_of_its_oxygens_on_Si": 0.52, "share_of_its_oxygens_on_Hf": 0.48}, "La": {"effective_coordination_number": 5.4, "oxygen_bond_angstrom": 2.447, "share_of_its_oxygens_on_Si": 0.27, "share_of_its_oxygens_on_Hf": 0.73}}, "Si_O_Si_bridges": 41, "oxygens_on_one_Si": 14, "O_O_bonds": 0}, "structure_from_the_learned_potentials": {"cell_angstrom": [10.5, 10.5, 29.0], "elements": "Si Si O O O Si O Si Si O O Si O O Si O O O O O O Si O O Si Si Si Si O O O Si O O O O Si O Si O O O O O Si O O O Si O O Si O Si O O Si O O O Si O Si O O O O O Si O Si O Hf O Hf O O O O O O O O O Hf Hf Hf Hf O O O O O O O Hf Hf Hf O O O O O Hf Hf O O O O Hf O Hf O O O Hf O Hf Hf O Hf O O Hf O O O O Hf Hf Hf O Hf O O O O O Hf O Hf O O O Al Al O La O O O O O Al Al O O O O Al Al La O O", "tags": "11010011101110000100101101000010011000100000001101111100010111110011101111111111112121212122211211222122222122221212212212121221212111212111122211111111111111111111", "positions_angstrom": [[1.545, 3.419, 15.416], [5.724, 7.486, 9.668], [6.332, 1.3, 5.349], [5.302, 3.544, 13.523], [5.314, 8.679, 8.557], [4.929, 1.329, 6.203], [6.068, 7.901, 13.608], [8.616, 3.9, 10.658], [3.201, 0.896, 11.252], [9.841, 3.925, 7.076], [7.325, 3.559, 11.599], [3.359, 10.24, 14.054], [3.844, 2.223, 11.953], [1.359, 10.039, 5.596], [8.41, 9.022, 7.543], [3.289, 8.158, 5.776], [5.456, 6.79, 6.572], [9.173, 5.427, 10.845], [3.045, 9.826, 7.789], [9.927, 9.384, 7.114], [4.51, 6.537, 10.106], [8.284, 3.799, 7.538], [1.689, 1.372, 10.897], [9.246, 1.304, 13.741], [10.483, 0.13, 6.241], [9.737, 6.778, 11.521], [7.74, 1.018, 6.124], [6.879, 6.454, 7.267], [4.402, 2.863, 6.283], [0.426, 1.409, 7.111], [0.529, 6.372, 12.398], [3.821, 6.833, 6.555], [3.861, 0.31, 5.513], [7.305, 10.129, 14.233], [9.85, 9.234, 14.189], [8.003, 7.577, 6.938], [0.567, 2.962, 7.502], [3.082, 6.84, 8.034], [0.263, 1.831, 10.274], [7.867, 2.301, 7.11], [8.279, 9.181, 9.135], [9.19, 0.723, 5.37], [6.716, 6.516, 8.886], [3.444, 5.372, 5.929], [4.472, 10.071, 8.562], [1.948, 3.514, 6.928], [8.547, 7.132, 12.661], [4.048, 0.211, 10.032], [2.856, 9.693, 6.159], [0.15, 3.682, 14.631], [9.695, 2.753, 11.113], [3.372, 5.784, 9.216], [6.496, 7.894, 11.046], [8.745, 10.285, 13.535], [8.104, 3.951, 9.13], [0.556, 2.949, 9.121], [3.469, 4.04, 6.878], [3.232, 7.203, 12.394], [7.447, 10.14, 6.905], [8.596, 9.942, 11.89], [6.758, 4.124, 13.004], [3.241, 10.31, 12.447], [3.716, 3.351, 13.104], [2.775, 4.544, 12.726], [3.98, 4.497, 8.384], [5.157, 0.792, 7.737], [2.142, 5.526, 10.18], [10.066, 0.383, 9.94], [6.925, 7.187, 12.436], [7.414, 4.981, 6.842], [9.22, 9.57, 10.433], [9.996, 8.117, 10.657], [8.938, 7.835, 18.185], [4.276, 5.686, 17.631], [7.865, 10.391, 19.91], [2.999, 2.927, 14.627], [9.18, 8.808, 20.06], [7.616, 9.479, 18.159], [2.061, 5.553, 19.298], [5.722, 1.032, 17.345], [8.728, 6.918, 16.313], [0.901, 0.439, 19.157], [2.332, 9.645, 23.642], [2.219, 8.014, 20.05], [2.329, 2.961, 22.117], [1.999, 3.74, 18.416], [5.829, 8.21, 22.122], [5.383, 9.358, 18.164], [4.08, 6.807, 21.636], [5.984, 2.726, 19.695], [9.331, 9.641, 23.647], [7.579, 9.329, 21.83], [2.329, 1.585, 23.589], [5.306, 8.135, 19.765], [0.377, 9.998, 16.89], [4.082, 0.296, 23.214], [1.778, 9.35, 18.474], [7.486, 5.489, 19.788], [2.33, 6.836, 23.592], [0.58, 9.328, 21.826], [0.583, 6.808, 21.635], [8.617, 1.465, 18.948], [0.58, 4.079, 21.824], [5.83, 2.962, 22.117], [7.581, 0.294, 23.215], [2.328, 4.394, 23.643], [7.578, 6.809, 21.636], [5.559, 5.435, 20.038], [4.079, 1.558, 21.633], [7.58, 5.545, 23.215], [0.582, 1.557, 21.631], [9.33, 2.961, 22.116], [0.193, 3.198, 18.71], [5.831, 4.39, 23.646], [3.594, 10.426, 18.541], [4.08, 5.545, 23.217], [7.581, 1.557, 21.632], [4.653, 2.151, 16.074], [0.581, 5.544, 23.214], [9.33, 6.832, 23.589], [10.369, 1.437, 17.794], [4.08, 4.079, 21.828], [4.322, 6.227, 15.016], [9.33, 8.211, 22.121], [3.416, 8.081, 17.691], [4.083, 9.331, 21.825], [9.33, 1.581, 23.585], [3.675, 2.69, 17.698], [2.331, 8.212, 22.119], [4.334, 1.618, 19.456], [0.581, 0.296, 23.213], [1.391, 7.702, 15.428], [4.046, 6.602, 19.479], [0.522, 7.682, 18.221], [5.829, 9.639, 23.651], [1.964, 0.005, 14.738], [9.331, 4.392, 23.644], [2.688, 2.791, 20.009], [7.21, 2.519, 17.835], [5.902, 0.108, 19.824], [2.971, 6.635, 16.365], [5.831, 1.579, 23.584], [7.581, 4.079, 21.827], [5.827, 6.83, 23.592], [2.211, 5.951, 11.866], [0.726, 9.408, 15.272], [6.381, 5.676, 12.652], [10.132, 6.348, 14.742], [1.847, 4.836, 16.249], [7.17, 6.899, 18.461], [8.79, 2.218, 16.434], [5.869, 8.568, 16.364], [7.675, 4.376, 18.162], [4.322, 7.312, 13.645], [0.742, 6.698, 19.747], [4.015, 8.824, 14.489], [6.089, 3.41, 16.268], [7.916, 3.995, 14.145], [1.346, 2.332, 16.579], [9.08, 2.704, 14.731], [5.866, 9.371, 14.815], [6.426, 5.888, 16.485], [4.652, 0.581, 14.694], [9.477, 6.203, 19.549]]}, "structure_after_r2SCAN": {"cell_angstrom": [10.5, 10.5, 29.0], "elements": "Si Si O O O Si O Si Si O O Si O O Si O O O O O O Si O O Si Si Si Si O O O Si O O O O Si O Si O O O O O Si O O O Si O O Si O Si O O Si O O O Si O Si O O O O O Si O Si O Hf O Hf O O O O O O O O O Hf Hf Hf Hf O O O O O O O Hf Hf Hf O O O O O Hf Hf O O O O Hf O Hf O O O Hf O Hf Hf O Hf O O Hf O O O O Hf Hf Hf O Hf O O O O O Hf O Hf O O O Al Al O La O O O O O Al Al O O O O Al Al La O O", "tags": "11010011101110000100101101000010011000100000001101111100010111110011101111111111112121212122211211222122222122221212212212121221212111212111122211111111111111111111", "positions_angstrom": [[1.516, 3.517, 15.307], [5.718, 7.484, 9.662], [6.332, 1.3, 5.349], [5.29, 3.575, 13.47], [5.314, 8.679, 8.557], [4.929, 1.329, 6.203], [6.041, 7.965, 13.569], [8.611, 3.922, 10.656], [3.192, 0.934, 11.218], [9.841, 3.925, 7.076], [7.303, 3.595, 11.574], [3.343, 10.321, 14.014], [3.827, 2.28, 11.887], [1.359, 10.039, 5.596], [8.41, 9.022, 7.543], [3.289, 8.158, 5.776], [5.456, 6.79, 6.572], [9.159, 5.451, 10.848], [3.045, 9.826, 7.789], [9.927, 9.384, 7.114], [4.519, 6.517, 10.102], [8.284, 3.799, 7.538], [1.67, 1.381, 10.894], [9.208, 1.382, 13.678], [10.483, 0.13, 6.241], [9.715, 6.803, 11.53], [7.74, 1.018, 6.124], [6.879, 6.454, 7.267], [4.402, 2.863, 6.283], [0.426, 1.409, 7.111], [0.513, 6.401, 12.4], [3.821, 6.833, 6.555], [3.861, 0.31, 5.513], [7.282, 10.193, 14.176], [9.838, 9.326, 14.114], [8.003, 7.577, 6.938], [0.567, 2.962, 7.502], [3.082, 6.84, 8.034], [0.248, 1.844, 10.275], [7.867, 2.301, 7.11], [8.279, 9.181, 9.135], [9.19, 0.723, 5.37], [6.716, 6.516, 8.886], [3.444, 5.372, 5.929], [4.472, 10.071, 8.562], [1.948, 3.514, 6.928], [8.525, 7.165, 12.658], [4.042, 0.238, 10.01], [2.856, 9.693, 6.159], [0.125, 3.752, 14.506], [9.686, 2.776, 11.109], [3.369, 5.786, 9.212], [6.49, 7.924, 11.024], [8.718, 10.358, 13.482], [8.104, 3.951, 9.13], [0.556, 2.949, 9.121], [3.469, 4.04, 6.878], [3.187, 7.307, 12.322], [7.447, 10.14, 6.905], [8.555, 9.992, 11.852], [6.738, 4.177, 12.965], [3.24, 10.36, 12.412], [3.708, 3.411, 13.033], [2.811, 4.633, 12.653], [3.98, 4.497, 8.384], [5.157, 0.792, 7.737], [2.115, 5.562, 10.152], [10.055, 0.4, 9.922], [6.909, 7.229, 12.419], [7.414, 4.981, 6.842], [9.212, 9.592, 10.424], [9.985, 8.143, 10.671], [8.844, 8.006, 18.08], [4.191, 5.781, 17.56], [7.764, 10.563, 19.816], [2.963, 3.002, 14.54], [9.088, 8.997, 19.955], [7.533, 9.652, 18.064], [1.972, 5.731, 19.182], [5.692, 1.162, 17.259], [8.662, 7.056, 16.216], [0.889, 0.6, 19.066], [2.23, 9.824, 23.529], [2.123, 8.188, 19.941], [2.227, 3.14, 22.004], [1.964, 3.91, 18.306], [5.727, 8.389, 22.009], [5.316, 9.495, 18.075], [3.978, 6.985, 21.523], [5.9, 2.881, 19.564], [9.229, 9.82, 23.534], [7.477, 9.507, 21.717], [2.227, 1.764, 23.476], [5.238, 8.292, 19.69], [0.309, 10.159, 16.793], [3.98, 0.474, 23.101], [1.724, 9.508, 18.353], [7.399, 5.665, 19.691], [2.228, 7.014, 23.479], [0.478, 9.507, 21.714], [0.481, 6.986, 21.522], [8.564, 1.624, 18.872], [0.478, 4.257, 21.711], [5.728, 3.141, 22.004], [7.479, 0.473, 23.102], [2.225, 4.572, 23.53], [7.476, 6.987, 21.523], [5.478, 5.595, 19.956], [3.977, 1.736, 21.52], [7.478, 5.724, 23.102], [0.48, 1.735, 21.518], [9.228, 3.14, 22.003], [0.154, 3.377, 18.586], [5.729, 4.568, 23.533], [3.536, 10.589, 18.374], [3.977, 5.724, 23.104], [7.479, 1.736, 21.519], [4.627, 2.261, 15.991], [0.479, 5.723, 23.101], [9.228, 7.011, 23.476], [10.324, 1.592, 17.731], [3.978, 4.258, 21.716], [4.282, 6.305, 14.925], [9.228, 8.39, 22.008], [3.389, 8.2, 17.626], [3.981, 9.51, 21.712], [9.228, 1.76, 23.472], [3.625, 2.833, 17.581], [2.229, 8.39, 22.006], [4.257, 1.769, 19.346], [0.479, 0.474, 23.1], [1.359, 7.831, 15.388], [3.966, 6.762, 19.394], [0.427, 7.856, 18.124], [5.727, 9.818, 23.538], [1.952, 0.109, 14.695], [9.229, 4.57, 23.531], [2.616, 2.971, 19.894], [7.166, 2.675, 17.741], [5.8, 0.267, 19.737], [2.957, 6.754, 16.279], [5.729, 1.758, 23.471], [7.479, 4.258, 21.714], [5.725, 7.009, 23.479], [2.186, 6.026, 11.826], [0.69, 9.524, 15.202], [6.35, 5.727, 12.628], [10.158, 6.386, 14.762], [1.788, 4.98, 16.071], [7.079, 7.066, 18.356], [8.76, 2.361, 16.353], [5.816, 8.662, 16.293], [7.616, 4.532, 18.077], [4.284, 7.401, 13.567], [0.648, 6.871, 19.636], [3.979, 8.894, 14.443], [6.038, 3.539, 16.185], [7.894, 4.076, 14.102], [1.304, 2.463, 16.49], [9.062, 2.793, 14.651], [5.838, 9.457, 14.749], [6.391, 6.008, 16.384], [4.644, 0.655, 14.629], [9.386, 6.384, 19.457]]}, "run_times": ["melt and quench of 2 cells with the learned potential PET-MAD, 64 runs (164 atoms): 3,128 to 5,920 s each on 4 vCPUs (AMD EPYC).", "r²SCAN relaxation, 128 runs (164 atoms): 128 to 1,549 s each on 16 vCPUs (AMD EPYC, Intel Xeon).", "HSE06 single point, 4 runs (164 atoms): 584 to 747 s each on 16 vCPUs (Intel Xeon)."]}